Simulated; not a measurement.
{"formula": "C9H6O4", "space_group": "P2_1/c", "property": "spin–orbit splittings at the band edges", "method": {"name": "r²SCAN with spin–orbit coupling", "program": "dft", "known_error": "In our tests on 11 semiconductors with no atom heavier than tellurium, r²SCAN's split-off energies were typically 5% under the measured ones (in Carrier and Wei, arXiv:cond-mat/0403409), while its gaps are usually too narrow, and its spin splittings have had only one test against measurement (Sakano et al., arXiv:1205.3005)."}, "notes": ["The bands, and so the gap, were made self-consistent with spin–orbit coupling, with no atom moved.", "The crystal has an inversion, which with time reversal keeps every level twofold, so no band's spins are split.", "Coordinates of k are in the reciprocal axes of the conventional cell.", "The remaining notes are on the crystal's structure and ground state.", "In a crystal of molecules, the gap in r²SCAN+rVV10 was typically 35 to 45% narrower than by G₀W₀ in our tests."], "structure": {"cell": {"a": 6.722, "b": 12.223, "c": 9.068, "beta": 111.35}, "sites": [["C", "4e", -0.0149, 0.1469, 0.1045], ["C", "4e", 0.1112, 0.0313, 0.3093], ["C", "4e", 0.1587, 0.5586, 0.9057], ["C", "4e", 0.1874, 0.1361, 0.363], ["C", "4e", 0.2852, 0.5361, 0.0635], ["C", "4e", 0.313, 0.1586, 0.5181], ["C", "4e", 0.3597, 0.612, 0.1957], ["C", "4e", 0.3586, 0.0678, 0.6183], ["C", "4e", 0.4838, 0.0598, 0.7917], ["H", "4e", 0.0454, 0.1539, 0.0083], ["H", "4e", 0.1025, 0.6397, 0.8629], ["H", "4e", 0.1779, 0.6779, 0.4293], ["H", "4e", 0.3754, 0.2392, 0.5592], ["H", "4e", 0.3505, 0.5855, 0.6755], ["H", "4e", 0.412, 0.1046, 0.8641], ["O", "4e", -0.0081, 0.0347, 0.1517], ["O", "4e", 0.1222, 0.2073, 0.2399], ["O", "4e", 0.3278, 0.7094, 0.2012], ["O", "4e", 0.4809, 0.5555, 0.328]], "relaxed_in": "r²SCAN+rVV10", "starting_structure": "a measured one from the Crystallography Open Database"}, "values": {"r²SCAN_gap_without_the_coupling_eV": 2.94, "r²SCAN_gap_with_the_coupling_eV": 2.94, "valence_top_at": "near k = (0, 0, 0.33)", "conduction_bottom_at": "Γ", "valence_spin_splitting_meV": 0, "valence_spin_splitting_coefficient_α_eV_Å": 0, "conduction_spin_splitting_meV": 0, "conduction_spin_splitting_coefficient_α_eV_Å": 0}, "ground_state": {"method": "r²SCAN+rVV10", "program": "dft", "energy_above_hull_meV_per_atom": 270, "magnetic_order": "none"}, "notes_on_the_results": {"notes": ["Without the coupling, neither edge is a threefold level that lies clear of the other bands, so no split-off energy is given.", "The remaining notes are on the crystal's structure and ground state.", "Its volume ends 8% smaller than in the measured structure from which it began. The calculation leaves out thermal and zero-point expansion."]}, "run_times": {"this_property": ["r²SCAN single point, 2 runs (76 atoms): 12 s (20 k-points) and 23 s (60 k-points) on 16 vCPUs (Intel Xeon).", "r²SCAN single point with band energies, 2 runs (76 atoms, 20 k-points): 15 s (bands at 16 k-points) and 37 s (bands at 68 k-points) on 16 vCPUs (Intel Xeon).", "r²SCAN+SOC single point with band energies (76 atoms, 20 k-points, with a search for the band edges over many further k-points): 33 s on 16 vCPUs (Intel Xeon).", "Together these used 32 vCPU-minutes."]}}